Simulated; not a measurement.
{"formula": "SrLa5Se8", "space_group": "I-4", "property": "Bader charges", "method": {"name": "r²SCAN+rVV10, with Bader's analysis of the density", "program": "our DFT code", "known_error": "In our tests on over 100 crystals, our DFT code's and VASP's mean charges of an element differed by 0.01 e in the median, and by about 0.3 e at most, in perchlorates, where our DFT code's match a calculation with all the electrons."}, "notes": ["A Bader charge is not an oxidation state: in a salt it's usually smaller, and in an alloy it also counts how the atoms share the space.", "Our own script averages the atoms' charges, and gives any maximum of the density on a bond between two like atoms of a non-metal or metalloid to those atoms.", "Electrons between the atoms, as in an electride, count as an atom's unless the density has a maximum there."], "structure": {"cell": {"a": 9.095, "c": 9.073}, "sites": [["Sr", "2a", 0, 0, 0], ["La", "2c", 0, 0.5, 0.25], ["La", "8g", 0.1274, 0.2499, 0.6285], ["Se", "8g", 0.0741, 0.3273, 0.9507], ["Se", "8g", 0.0756, 0.1768, 0.3055]], "relaxed_in": "r²SCAN+rVV10", "starting_structure": "a calculated one from the Alexandria database"}, "values": {"mean_charges_e": {"Sr": 1.48, "La": 1.77, "Se": -1.29}, "mean_basin_volumes_Å3": {"Sr": 18.4, "La": 21.7, "Se": 31.0}}, "ground_state": {"method": "r²SCAN+rVV10", "program": "our DFT code", "energy_above_hull_meV_per_atom": 5, "magnetic_order": "none"}, "notes_on_the_results": {"notes": ["The remaining notes are on the crystal's structure and ground state.", "The ground state's Fermi level lies about 0.4 eV above a gap of about 2.1 eV, with 1 electron between them for every 14 atoms."]}, "run_times": {"this_property": ["Our DFT code, r²SCAN+rVV10 single point with Bader charges (14 atoms, 256 k-points): 27 s on 16 vCPUs (AMD EPYC)."]}}